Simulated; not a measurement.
{"formula": "Bi3B5O12", "space_group": "Pnma", "property": "point defect", "of": {"defect": "Bi vacancy", "site": ["Bi", "4c", 0.0374, 0.25, 0.1857]}, "method": {"name": "HSE06 supercell at one k-point, with the atoms held where r²SCAN+rVV10 left them after a search in PBEsol, and corrected for its size", "program": "VASP 6.6.1, with our DFT code for the band gap and the permittivities, and pydefect 0.10.1 for the correction", "known_error": "This sort of defect wasn't checked systematically, but donors' levels deeper than 0.1 eV were 0.3 eV from measured ones on average, and anion vacancies' 0.5 eV; it binds localised holes less deeply than our study in r²SCAN, by up to 2 eV in the widest gaps."}, "notes": ["Charges from +1 to −3 were calculated, in a supercell of 160 atoms whose images lie 10.1 Å apart. There, at one mean-value k-point, away from Γ, VASP relaxed 29 defect structures with PBEsol, and then, with r²SCAN+rVV10, the best at each charge that the defect held. A relaxation stops, often at its first step in the second functional, once it is predicted to gain under 4 meV more in the first or 8 meV in the second, and that gain is counted. One that runs out of steps may have up to 50 meV left. The size correction (after Kumagai and Oba) uses a static permittivity of 9.3 to 16.3 by axis. Of two sites it is on the one that is lowest at a charge of −3, by 1.26 eV in PBEsol. Its other charges were started only there, and on another site its levels may differ.", "At a charge of −1 or above, the vacancy's holes can bond the anions around it in many ways. So further starting structures brought those anions together, or moved one towards the empty site. The most promising new structures, if any, were also relaxed in r²SCAN+rVV10, and count where it finds them clearly lower. A still lower one isn't ruled out.", "Only the nearest neighbours are listed, so longer bonds may be left out.", "In such a compound of Bi, HSE06's gap may be too wide as well as too narrow, and the levels' depths err with it.", "The remaining notes are on the crystal's structure and ground state.", "Without spin–orbit coupling, a wide gap in r²SCAN+rVV10 of an oxide of Bi is typically within about 10% of the measured edge of absorption.", "With spin–orbit coupling a gap in r²SCAN+rVV10 is usually too narrow, so it needn't be nearer the real one than the gap without."], "caution": "Some of these results are doubtful; see the notes after them.", "structure": {"cell": {"a": 6.524, "b": 7.714, "c": 18.446}, "sites": [["Bi", "4c", 0.0374, 0.25, 0.1857], ["Bi", "8d", 0.0136, 0.5149, 0.5968], ["B", "4c", 0.2043, 0.25, 0.9888], ["B", "4c", 0.3315, 0.25, 0.4812], ["B", "4c", 0.4352, 0.25, 0.6109], ["B", "8d", 0.1285, 0.5954, 0.2313], ["O", "4c", 0.0291, 0.25, 0.0405], ["O", "4c", 0.1378, 0.25, 0.9141], ["O", "4c", 0.1849, 0.25, 0.4265], ["O", "4c", 0.276, 0.25, 0.5532], ["O", "4c", 0.3399, 0.25, 0.1476], ["O", "4c", 0.3789, 0.25, 0.7692], ["O", "8d", 0.1126, 0.5932, 0.1569], ["O", "8d", 0.1488, 0.057, 0.2666], ["O", "8d", 0.1739, 0.5914, 0.5011]], "relaxed_in": "r²SCAN+rVV10", "starting_structure": "a calculated one from the Materials Project"}, "values": {"host_band_gap_eV": 4.7, "stable_charges": null, "transition_levels": [{"charges": "+1/-3", "above_valence_band_eV": null, "below_conduction_band_eV": null}]}, "ground_state": {"method": "r²SCAN+rVV10", "program": "our DFT code", "energy_above_hull_meV_per_atom": 16, "magnetic_order": "none"}, "notes_on_the_results": {"notes": ["VASP then ran HSE06 on five of the defect's structures and on the perfect cell, with the atoms held. Those are the states that were stable in r²SCAN or might become so, and the hybrid hasn't tested any other charge. The valence-band top is the perfect cell's highest level, moved by r²SCAN's step from its k-point to the true top, and the gap of 4.7 eV is HSE06's by our DFT code. These values leave out spin–orbit coupling, which narrows the ground state's gap by 0.42 eV.", "The study in r²SCAN has these doubts. The closed shell at a charge of −1 came out unstable beside a stable open one, from whose structure it wasn't started. So a lower form or spin of it may have been missed, and its energy and levels aren't settled. By this method a hole also traps itself in the perfect crystal, by 0.62 eV, so no more than the rest of its depth binds it to the defect. The hybrid ran only on its structures, so a level beside a charge of −1 isn't settled here either.", "As the Fermi level rises through the gap, the defect's charge seems to go from +1 to −3. (+1/−3) isn't settled, and came out 1.19 eV above the valence-band top and 3.51 eV below the conduction-band bottom. It takes more than one electron at once (negative U), and there the charge 0 lies 0.05 eV higher, −1 lies 0.09 eV higher and −2 lies 0.38 eV higher.", "Counting from the valence-band top, the study from r²SCAN+rVV10's energies, in the same gap, has (+1/0) at 0.94 eV; (0/−2) at 1.01 eV; (−2/−3) at 1.28 eV. That study's energy at a charge of −2 isn't plain r²SCAN's, whose self-interaction tends to spread a carrier. The trapped hole's energy is taken from its orbital, as calculated in the same structure without that carrier. Not all of that study's levels are settled.", "At a charge of −3, its 3 nearest O (at first 2.09 to 2.23 Å away) move by 0.1 to 0.3 Å outwards. At a charge of +1, one O atom nearby moves 2.7 Å, into the empty site, and then has 1 B at 1.43 Å and 1 O at 1.48 Å, while one other O atom moves 1.9 Å towards the site, and 3 atoms have between them formed 2 O–O bonds of 1.48 Å.", "At a charge of +1, HSE06 leaves a force of 1.3 eV/Å, net of any in the perfect cell, on an atom, so that state might gain up to some tenths of an eV by relaxing. With self-interaction taken out, the study in r²SCAN traps a hole 1.28 eV from the valence-band top, at a charge of −2. Methods can differ by half an eV or more on such a carrier, even on one structure.", "The remaining notes are on the crystal's structure and ground state.", "The ground state's band edges weren't searched for again with spin–orbit coupling, so its gap with that may be too wide."]}, "run_times": {"this_property": ["Our DFT code, r²SCAN single point, 2 runs (80 atoms): 17 s (12 k-points) and 36 s (48 k-points) on 16 vCPUs (AMD EPYC).", "Our DFT code, r²SCAN single point with band energies, 3 runs (80 atoms, 12 k-points): from 23 s (bands at 7 k-points) to 51 s (bands at 22 k-points) on 16 vCPUs, summing to 1.7 min.", "Our DFT code, HSE06 single point with band energies (80 atoms, 9 k-points, bands at 5 k-points): 8.7 min on 32 vCPUs (AMD EPYC).", "Our DFT code, r²SCAN single point with band energies (80 atoms, 30 k-points, bands at 4 k-points): 28 s on 16 vCPUs (Intel Xeon Platinum 8375C).", "Our DFT code, r²SCAN DFPT Γ-point phonons, permittivity and Born charges with their ground state (80 atoms, 12 k-points, further k-points of its own for the field's response): 4.8 min on 16 vCPUs (AMD EPYC).", "pydefect, finite-size charge corrections, 45 runs: 2 to 15 s each on 4 vCPUs, summing to 2.4 min.", "Its runs, timed or not, include those on the perfect crystal, and the semilocal search for the defect's structures."]}}